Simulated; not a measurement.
{"material": "amorphous Fe₆₅B₂₅Ta₁₀", "nominal_atomic_percent": {"B": 25.0, "Fe": 65.0, "Ta": 10.0}, "how_its_cells_were_made": "The learned potential PET-OMat-S 1.0 cooled 4 melts of about 100 atoms (starting temperature 3300 to 3800 K) at 90 to 110 K/ps, with its pressure corrected to DFT's, to 45% of their starting temperature, and then to 300 K in a few ps. VASP, in r²SCAN at one k-point, with collinear spin from a ferromagnetic start, then relaxed each glass's atoms and volume at 0 K. So fast a quench leaves more disorder than a real glass has, and the composition may really crystallise or unmix.", "cell": "Number 2 of 4. One cell's values scatter about the glass's.", "atoms_in_the_cell": {"B": 26, "Fe": 67, "Ta": 10}, "structure": {"method": "A learned potential's quench, relaxed in r²SCAN by VASP.", "cubic_cell_side_angstrom": 10.335, "positions_angstrom": {"B": [[1.39, 6.19, 0.28], [0.81, 4.34, 3.03], [5.97, 0.5, 8.72], [8.59, 0.59, 6.71], [6.65, 8.31, 1.28], [1.19, 2.42, 9.01], [7.25, 8.32, 9.84], [3.25, 7.2, 6.26], [5.56, 6.3, 8.12], [2.83, 6.19, 9.66], [6.2, 7.75, 4.42], [6.1, 5.26, 1.13], [4.77, 1.81, 6.29], [10.16, 9.88, 9.23], [2.72, 9.56, 0.62], [3.61, 3.11, 1.38], [4.39, 0.13, 3.45], [3.67, 6.22, 2.89], [0.74, 5.26, 5.83], [5.17, 1.48, 9.85], [9.37, 2.64, 1.31], [2.22, 4.41, 6.17], [9.53, 7.87, 5.03], [6.22, 2.77, 6.13], [8.5, 5.13, 7.38], [7.06, 2.8, 3.11]], "Fe": [[3.67, 0.98, 0.81], [9.87, 1.36, 8.18], [3.21, 2.65, 9.64], [3.8, 7.32, 8.26], [5.27, 9.84, 5.59], [10.25, 7.36, 0.95], [6.17, 10.0, 0.23], [8.25, 7.67, 3.26], [2.42, 10.18, 2.67], [3.89, 5.31, 0.99], [3.98, 9.34, 9.46], [9.96, 1.62, 5.64], [5.31, 3.39, 0.24], [8.12, 1.29, 2.24], [10.14, 1.19, 0.19], [8.02, 9.97, 8.55], [9.83, 5.77, 9.1], [3.44, 1.99, 3.09], [1.22, 10.13, 4.92], [8.13, 2.88, 7.29], [1.89, 5.88, 7.55], [0.02, 9.48, 7.01], [0.15, 0.97, 2.7], [5.58, 6.96, 2.41], [7.83, 1.58, 4.83], [3.08, 3.02, 7.31], [3.31, 0.83, 5.2], [4.28, 4.87, 8.94], [9.31, 3.28, 3.35], [5.85, 8.82, 8.14], [6.91, 3.96, 4.73], [1.27, 7.65, 5.72], [6.6, 0.9, 6.93], [2.49, 5.81, 4.69], [5.18, 5.8, 4.47], [0.44, 3.66, 7.33], [5.51, 2.82, 8.12], [10.05, 5.96, 4.11], [5.27, 4.04, 2.73], [1.35, 2.81, 1.32], [6.43, 4.81, 6.85], [0.82, 9.55, 0.84], [7.49, 7.01, 8.04], [1.85, 0.41, 9.25], [5.55, 1.74, 4.28], [9.16, 4.25, 5.57], [5.4, 7.36, 6.3], [7.77, 6.6, 0.73], [7.53, 5.34, 2.97], [4.09, 5.34, 6.7], [9.67, 3.38, 9.64], [9.78, 6.69, 6.84], [2.85, 4.22, 2.91], [4.09, 0.7, 7.83], [9.25, 8.04, 9.15], [9.12, 9.94, 4.18], [1.61, 4.42, 9.56], [1.62, 6.14, 2.44], [2.87, 9.21, 6.88], [5.72, 1.58, 1.78], [7.53, 3.68, 1.32], [2.89, 7.57, 1.09], [7.71, 6.34, 5.38], [1.63, 1.19, 6.99], [5.46, 7.06, 10.16], [4.19, 3.55, 5.14], [4.57, 9.14, 1.67]], "Ta": [[8.67, 9.45, 1.13], [6.58, 9.7, 3.23], [7.68, 8.86, 6.01], [1.47, 2.9, 4.67], [7.57, 1.85, 9.92], [7.18, 4.77, 9.33], [0.61, 8.38, 3.15], [1.43, 8.04, 9.02], [9.8, 4.97, 1.3], [3.73, 8.25, 4.14]]}}, "density": {"method": "The volume that VASP's r²SCAN gave after the learned potential's quench.", "known_error": "Against 31 measured amorphous metals it was 3% high on average, and its root-mean-square error in a change was 9%.", "g_per_cm3": 8.77}}